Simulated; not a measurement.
{"material": "amorphous Al₀.₉Zn₀.₁O₁.₄₅ on monolayer WS₂", "family": "amorphous insulators on monolayer channels", "design": {"channel": "WS2", "host": "Al", "guest": "Zn", "share": 0.1, "nitrogen": 0}, "what": "one periodic stack of amorphous Al₀.₉Zn₀.₁O₁.₄₅ and monolayer WS₂, with two interfaces", "formula": "Al50W12Zn6H8O85S24", "method": "A stack is periodic, with one perfect trigonal prismatic sheet of 12 formula units between the two faces of a film of the insulator. The film was melted and quenched alone by the learned potential PET-MAD, with every mass set to 25 u, and four hydrogens on each face, which extra anions balance (two H₂O in an oxide). Restraints kept it within 21 Å, the anions apart, and each hydrogen on an anion near its face. That potential, with D3's dispersion, laid the sheet on the film and set the stack's height. Then r²SCAN+rVV10 relaxed its atoms for up to about eight steps at Γ, and r²SCAN at one other k-point lined up the sheet and the film's middle by the potentials at their atoms. The insulator's edges are medians over 6 cells of the glass alone, which PET-MAD quenched and r²SCAN relaxed. They are from PBE0 with 1/ε∞ of exact exchange, in one snapshot of PET-MAD's zero-point and 300 K vibrations. The sheet is cut from the 2H crystal, as r²SCAN+rVV10 relaxes that. Its edges are the free sheet's in HSE06, each moved as spin–orbit coupling moves r²SCAN's. The code is our DFT code, but for the crystal, the spin–orbit shifts and the glass's ε∞, which are VASP's.", "check_against_measurements": {"summary": "This method failed its check, against 20 barriers for holes by photoemission on MoS₂ and WS₂ of one or more layers. A change of insulator was 1.31 eV off (root mean square), where 0.5 was allowed and predicting no change gives 1.28. The values were 1.0 eV off, and the worst, one each of TiO₂ and ZnO, 2.5 eV. Three changes of channel on silica were 0.95 eV off, against 0.57. Six conduction edges by internal photoemission were from 0.4 eV too low to 1.4 eV too high. These figures are from before hydrogen was tethered to the anions in the melt. The channel's gap, which the barrier for electrons subtracts, is unchecked, as are the density, the permittivity and the bonds.", "properties": {}}, "caveats": ["The barriers rest on the dipoles of the film's faces, which the potential and the assumed amount of hydrogen set, and the standard errors leave that out. The potential feels no long-range field, and nothing keeps a film unpolarised. So a stack's barriers are for the film's middle, between faces whose own can differ by 2 eV. An insulator that is grown on a sheet may meet it quite differently, and its screening of the sheet's gap isn't included.", "A stack has a gap if r²SCAN gives it over 0.3 eV at its one k-point. The others are averaged in, and the mean is unsound if they are the majority.", "By our own rule, a cell is partly crystallised if its cations' strongest Bragg peak is over half a perfect crystal's. Glassy ones have 0.15 to 0.4 of it, and some lie between.", "The hybrid's gaps of these glasses can miss those of real films by about 2 eV either way. Silica's is 9.9 eV against a measured 8.9 (Afanas'ev and Stesmans, 2000).", "The quick quench leaves defects in some films, such as molecules of water, or silicon with under four anions."], "against_photoemission": "This very pair wasn't compared. In the check's Al₂O₃ on monolayer WS₂, the barrier for holes is 0.32 eV above one group's measured value. This design may miss by another amount.", "this_stack": {"electron_barrier_ev": 1.265, "hole_barrier_ev": 3.464, "r2scan_gap_at_one_k_point_ev": 2.464}, "mean_of_all_stacks": {"electron_barrier_ev": 1.627, "hole_barrier_ev": 3.103, "percent_with_a_gap": 100.0}, "partly_crystallised": false, "strongest_bragg_peak_of_the_cations": 0.162, "closest_pair_across_without_hydrogen": {"atoms": "S–O", "angstrom": 2.85}, "hydrogens_on_no_anion": 0, "quench_ps": 14.1, "structure_from_learned_potential": {"lattice_angstrom": [[10.97, 0.0, 0.0], [-5.485, 9.5, 0.0], [0.0, 0.0, 26.205]], "sites_fractional": [["W", 0.1701, 0.6703, 0.0514], ["S", 0.8368, 0.3374, 0.9918], ["S", 0.8359, 0.3374, 0.1106], ["W", 0.3362, 0.0041, 0.0511], ["S", 0.0038, 0.6713, 0.9923], ["S", 0.0031, 0.6701, 0.111], ["W", 0.1695, 0.1704, 0.0515], ["S", 0.8368, 0.8366, 0.9921], ["S", 0.8356, 0.8366, 0.1111], ["W", 0.3361, 0.504, 0.0511], ["S", 0.003, 0.1707, 0.9922], ["S", 0.0026, 0.17, 0.1112], ["W", 0.5032, 0.8369, 0.0508], ["S", 0.1691, 0.5038, 0.9916], ["S", 0.1701, 0.5048, 0.111], ["W", 0.5029, 0.3375, 0.051], ["S", 0.1691, 0.0038, 0.9918], ["S", 0.1705, 0.0041, 0.1111], ["W", 0.6692, 0.67, 0.051], ["S", 0.336, 0.3368, 0.9915], ["S", 0.3368, 0.3377, 0.1108], ["W", 0.8363, 0.0035, 0.0514], ["S", 0.5031, 0.6703, 0.9911], ["S", 0.5027, 0.6706, 0.1106], ["W", 0.6693, 0.1701, 0.0513], ["S", 0.336, 0.8374, 0.9913], ["S", 0.3371, 0.8378, 0.1101], ["W", 0.8357, 0.5041, 0.0513], ["S", 0.5031, 0.1707, 0.9916], ["S", 0.5027, 0.1711, 0.1107], ["W", 0.0031, 0.8373, 0.0518], ["S", 0.6694, 0.5037, 0.9914], ["S", 0.6686, 0.504, 0.1103], ["W", 0.0036, 0.3373, 0.0516], ["S", 0.6703, 0.0043, 0.9918], ["S", 0.6693, 0.0035, 0.1108], ["O", 0.9716, 0.4212, 0.403], ["O", 0.1997, 0.882, 0.6181], ["O", 0.4715, 0.2354, 0.4822], ["O", 0.1043, 0.9951, 0.6757], ["O", 0.7681, 0.0971, 0.6293], ["Al", 0.6095, 0.4034, 0.4658], ["O", 0.2728, 0.4993, 0.3853], ["Al", 0.6094, 0.7993, 0.3712], ["O", 0.0783, 0.8005, 0.7556], ["O", 0.506, 0.1688, 0.7831], ["Al", 0.0715, 0.7433, 0.434], ["Al", 0.4034, 0.8218, 0.7162], ["Al", 0.9532, 0.7614, 0.3267], ["O", 0.4966, 0.8728, 0.3714], ["O", 0.83, 0.1915, 0.7468], ["O", 0.5736, 0.151, 0.3445], ["O", 0.6533, 0.6815, 0.8637], ["Zn", 0.8193, 0.3378, 0.4969], ["O", 0.0198, 0.2348, 0.3444], ["O", 0.9111, 0.0182, 0.5013], ["O", 0.0209, 0.8447, 0.5432], ["O", 0.2979, 0.155, 0.7421], ["O", 0.3627, 0.0049, 0.5255], ["Al", 0.8332, 0.5423, 0.2677], ["O", 0.2734, 0.719, 0.5532], ["O", 0.7402, 0.4605, 0.6528], ["O", 0.0172, 0.6448, 0.4892], ["O", 0.6553, 0.6612, 0.3878], ["Al", 0.4331, 0.0599, 0.4639], ["O", 0.2293, 0.988, 0.8385], ["O", 0.4637, 0.8941, 0.6067], ["Al", 0.1986, 0.3022, 0.3687], ["Al", 0.7626, 0.0015, 0.751], ["O", 0.2857, 0.7028, 0.7638], ["O", 0.0085, 0.68, 0.2782], ["Al", 0.7753, 0.6273, 0.6397], ["Al", 0.6174, 0.0466, 0.5908], ["O", 0.9451, 0.759, 0.6553], ["Al", 0.0904, 0.334, 0.6277], ["O", 0.2439, 0.1256, 0.5784], ["O", 0.1071, 0.6608, 0.6858], ["O", 0.0188, 0.9363, 0.3407], ["O", 0.007, 0.2519, 0.8384], ["O", 0.3355, 0.9792, 0.4102], ["O", 0.7034, 0.0176, 0.5396], ["O", 0.8369, 0.5344, 0.8876], ["O", 0.2779, 0.3939, 0.3027], ["Al", 0.6724, 0.6937, 0.4533], ["O", 0.7586, 0.9759, 0.8161], ["Al", 0.3163, 0.8259, 0.371], ["O", 0.345, 0.9417, 0.7061], ["Al", 0.8417, 0.1183, 0.8624], ["Al", 0.1347, 0.8432, 0.6841], ["Al", 0.3414, 0.1398, 0.8071], ["O", 0.8466, 0.998, 0.9031], ["O", 0.2021, 0.6974, 0.4168], ["O", 0.9047, 0.8019, 0.836], ["Al", 0.0324, 0.5366, 0.6377], ["O", 0.511, 0.6647, 0.3175], ["Al", 0.738, 0.024, 0.4711], ["Zn", 0.9294, 0.0437, 0.3332], ["Al", 0.5547, 0.5384, 0.555], ["Al", 0.0712, 0.9071, 0.8061], ["Al", 0.6101, 0.0546, 0.3855], ["Al", 0.193, 0.7696, 0.2785], ["O", 0.8719, 0.2195, 0.4746], ["O", 0.8315, 0.7289, 0.4784], ["O", 0.4699, 0.6179, 0.5789], ["Al", 0.194, 0.0072, 0.3767], ["O", 0.0889, 0.9138, 0.4375], ["Al", 0.9883, 0.3274, 0.7779], ["Al", 0.1554, 0.5139, 0.4272], ["Zn", 0.4977, 0.4445, 0.792], ["O", 0.9588, 0.3581, 0.662], ["O", 0.7815, 0.0791, 0.3965], ["Al", 0.4203, 0.1852, 0.5483], ["Al", 0.9733, 0.9029, 0.488], ["O", 0.332, 0.2921, 0.8295], ["O", 0.6838, 0.3995, 0.4061], ["Al", 0.1052, 0.6523, 0.754], ["Al", 0.1091, 0.5935, 0.5323], ["O", 0.4615, 0.359, 0.5776], ["Al", 0.6104, 0.3188, 0.3417], ["O", 0.6532, 0.8413, 0.4439], ["O", 0.1876, 0.2691, 0.6609], ["O", 0.8956, 0.0086, 0.7127], ["O", 0.2541, 0.8314, 0.2191], ["O", 0.1365, 0.4821, 0.4936], ["Al", 0.8612, 0.4798, 0.3802], ["O", 0.626, 0.1903, 0.6865], ["Al", 0.8707, 0.0605, 0.5689], ["O", 0.7512, 0.4523, 0.5086], ["Al", 0.8812, 0.6432, 0.5321], ["Al", 0.132, 0.132, 0.7189], ["O", 0.7809, 0.6609, 0.2966], ["Al", 0.9421, 0.2409, 0.4054], ["O", 0.4061, 0.6961, 0.672], ["Al", 0.7842, 0.8595, 0.8594], ["O", 0.5317, 0.406, 0.3165], ["O", 0.437, 0.2384, 0.6634], ["Al", 0.3203, 0.2599, 0.6251], ["O", 0.1514, 0.3345, 0.7593], ["O", 0.0177, 0.2375, 0.5721], ["O", 0.9473, 0.6637, 0.3828], ["Al", 0.5576, 0.7046, 0.701], ["Al", 0.3647, 0.6754, 0.6039], ["O", 0.9972, 0.4867, 0.7785], ["O", 0.5899, 0.8744, 0.7295], ["Al", 0.8959, 0.8922, 0.6679], ["O", 0.736, 0.6244, 0.5743], ["Al", 0.318, 0.8842, 0.5749], ["O", 0.776, 0.4762, 0.2091], ["O", 0.1801, 0.5157, 0.6138], ["O", 0.5745, 0.1882, 0.5827], ["O", 0.7588, 0.2265, 0.8622], ["O", 0.213, 0.8794, 0.3324], ["Zn", 0.306, 0.538, 0.7668], ["Al", 0.795, 0.2115, 0.6807], ["Al", 0.0918, 0.9544, 0.5977], ["Al", 0.7696, 0.6157, 0.8493], ["O", 0.5613, 0.5305, 0.4854], ["O", 0.7934, 0.4218, 0.3186], ["O", 0.7115, 0.7337, 0.6713], ["Al", 0.3281, 0.5683, 0.3234], ["O", 0.6792, 0.4751, 0.8059], ["O", 0.7365, 0.9051, 0.3219], ["Zn", 0.6837, 0.3048, 0.8109], ["O", 0.9743, 0.563, 0.5783], ["Zn", 0.0735, 0.2764, 0.5023], ["Al", 0.1532, 0.237, 0.8154], ["Al", 0.614, 0.5836, 0.3266], ["O", 0.1089, 0.2791, 0.4319], ["O", 0.2685, 0.6874, 0.314], ["Al", 0.6058, 0.2964, 0.6385], ["O", 0.0696, 0.0679, 0.7867], ["O", 0.5923, 0.0659, 0.4533], ["O", 0.2606, 0.1852, 0.3732], ["O", 0.3762, 0.5838, 0.8452], ["O", 0.9306, 0.9685, 0.6063], ["Al", 0.4414, 0.1299, 0.716], ["O", 0.4825, 0.5616, 0.7429], ["H", 0.3508, 0.8743, 0.2093], ["H", 0.7831, 0.4019, 0.1928], ["H", 0.3566, 0.3784, 0.2953], ["H", 0.7091, 0.8566, 0.2897], ["H", 0.4783, 0.6212, 0.8544], ["H", 0.3574, 0.6585, 0.8535], ["H", 0.9007, 0.5841, 0.9151], ["H", 0.8003, 0.3054, 0.886]]}, "structure_after_r2scan": {"lattice_angstrom": [[10.97, 0.0, 0.0], [-5.485, 9.5, 0.0], [0.0, 0.0, 26.205]], "sites_fractional": [["W", 0.1724, 0.6784, 0.0504], ["S", 0.839, 0.3452, 0.9905], ["S", 0.8382, 0.3446, 0.1097], ["W", 0.3384, 0.0118, 0.0499], ["S", 0.0059, 0.6792, 0.991], ["S", 0.0052, 0.6777, 0.1105], ["W", 0.172, 0.1784, 0.0504], ["S", 0.839, 0.844, 0.9911], ["S", 0.8382, 0.8448, 0.1104], ["W", 0.3385, 0.5118, 0.0501], ["S", 0.0057, 0.1789, 0.9907], ["S", 0.0054, 0.1783, 0.1104], ["W", 0.5055, 0.8453, 0.0497], ["S", 0.1718, 0.5117, 0.9903], ["S", 0.1725, 0.5121, 0.1103], ["W", 0.505, 0.3453, 0.0499], ["S", 0.171, 0.0115, 0.9903], ["S", 0.1728, 0.0121, 0.1103], ["W", 0.6715, 0.6779, 0.0502], ["S", 0.338, 0.3449, 0.9901], ["S", 0.3389, 0.3454, 0.11], ["W", 0.8389, 0.0118, 0.0502], ["S", 0.5053, 0.6782, 0.99], ["S", 0.5049, 0.6787, 0.1099], ["W", 0.6714, 0.178, 0.05], ["S", 0.3383, 0.8449, 0.9899], ["S", 0.3399, 0.8457, 0.1094], ["W", 0.8378, 0.5119, 0.0503], ["S", 0.5051, 0.1785, 0.9899], ["S", 0.5051, 0.1785, 0.1098], ["W", 0.0056, 0.8452, 0.0508], ["S", 0.6714, 0.5119, 0.9902], ["S", 0.6707, 0.5117, 0.1098], ["W", 0.0059, 0.3452, 0.0505], ["S", 0.6726, 0.0121, 0.9903], ["S", 0.6716, 0.0116, 0.1099], ["O", 0.9702, 0.4195, 0.4031], ["O", 0.1995, 0.8772, 0.6174], ["O", 0.4708, 0.2329, 0.4825], ["O", 0.106, 0.9917, 0.6737], ["O", 0.7693, 0.097, 0.6299], ["Al", 0.6084, 0.401, 0.466], ["O", 0.2732, 0.4982, 0.3841], ["Al", 0.6061, 0.7946, 0.3711], ["O", 0.0793, 0.8023, 0.755], ["O", 0.5061, 0.1703, 0.7835], ["Al", 0.0708, 0.7391, 0.4337], ["Al", 0.405, 0.8219, 0.7167], ["Al", 0.9539, 0.7603, 0.3268], ["O", 0.4944, 0.8691, 0.3721], ["O", 0.8344, 0.1916, 0.7464], ["O", 0.5745, 0.1481, 0.3442], ["O", 0.6546, 0.6821, 0.865], ["Zn", 0.8201, 0.3377, 0.4979], ["O", 0.0178, 0.2328, 0.3447], ["O", 0.9145, 0.0193, 0.5008], ["O", 0.0194, 0.8407, 0.5432], ["O", 0.2934, 0.1461, 0.7422], ["O", 0.3615, 0.0019, 0.5252], ["Al", 0.8316, 0.5407, 0.2679], ["O", 0.2731, 0.7154, 0.5533], ["O", 0.7373, 0.4566, 0.6536], ["O", 0.0141, 0.6407, 0.4889], ["O", 0.6496, 0.6557, 0.3884], ["Al", 0.4322, 0.0576, 0.4637], ["O", 0.227, 0.9849, 0.8389], ["O", 0.465, 0.8909, 0.6059], ["Al", 0.1971, 0.301, 0.3678], ["Al", 0.7664, 0.0015, 0.7505], ["O", 0.2865, 0.7055, 0.7644], ["O", 0.0068, 0.6784, 0.2774], ["Al", 0.7746, 0.6236, 0.6403], ["Al", 0.6186, 0.0443, 0.5911], ["O", 0.9446, 0.7552, 0.6553], ["Al", 0.0906, 0.3317, 0.6285], ["O", 0.2438, 0.1228, 0.5786], ["O", 0.1089, 0.6598, 0.6862], ["O", 0.0153, 0.9339, 0.3418], ["O", 0.0059, 0.2519, 0.8384], ["O", 0.3349, 0.9774, 0.4099], ["O", 0.705, 0.0156, 0.5399], ["O", 0.839, 0.5338, 0.8855], ["O", 0.2738, 0.3912, 0.3013], ["Al", 0.6698, 0.6912, 0.4537], ["O", 0.7603, 0.9754, 0.8155], ["Al", 0.3144, 0.8226, 0.3713], ["O", 0.3463, 0.9409, 0.7055], ["Al", 0.841, 0.1181, 0.8619], ["Al", 0.1367, 0.8415, 0.6835], ["Al", 0.3396, 0.1363, 0.8075], ["O", 0.8471, 0.9992, 0.9028], ["O", 0.2015, 0.6932, 0.4171], ["O", 0.9033, 0.8012, 0.8352], ["Al", 0.0358, 0.536, 0.6379], ["O", 0.5097, 0.6611, 0.317], ["Al", 0.7372, 0.0221, 0.4712], ["Zn", 0.925, 0.0407, 0.3344], ["Al", 0.5544, 0.5351, 0.5556], ["Al", 0.0703, 0.9065, 0.806], ["Al", 0.6091, 0.0512, 0.3855], ["Al", 0.1911, 0.7683, 0.2786], ["O", 0.87, 0.218, 0.4746], ["O", 0.8291, 0.7271, 0.4788], ["O", 0.4711, 0.6155, 0.5799], ["Al", 0.1904, 0.0041, 0.3772], ["O", 0.0874, 0.9094, 0.4377], ["Al", 0.9901, 0.3309, 0.7784], ["Al", 0.1549, 0.5079, 0.4272], ["Zn", 0.4939, 0.4399, 0.7913], ["O", 0.9589, 0.3577, 0.6619], ["O", 0.7812, 0.077, 0.3967], ["Al", 0.4197, 0.1821, 0.5485], ["Al", 0.9726, 0.9003, 0.4881], ["O", 0.3308, 0.289, 0.829], ["O", 0.6824, 0.3963, 0.4061], ["Al", 0.1055, 0.6533, 0.7544], ["Al", 0.1085, 0.5924, 0.5317], ["O", 0.4611, 0.3558, 0.5784], ["Al", 0.6097, 0.3156, 0.3415], ["O", 0.6535, 0.8402, 0.444], ["O", 0.1846, 0.2634, 0.6621], ["O", 0.9008, 0.0063, 0.7127], ["O", 0.2581, 0.8416, 0.221], ["O", 0.1357, 0.4798, 0.4939], ["Al", 0.8597, 0.4777, 0.3803], ["O", 0.6249, 0.1879, 0.6871], ["Al", 0.8725, 0.0589, 0.5687], ["O", 0.7494, 0.4504, 0.5089], ["Al", 0.88, 0.6413, 0.5322], ["Al", 0.127, 0.1213, 0.7185], ["O", 0.7799, 0.6585, 0.2976], ["Al", 0.9405, 0.2398, 0.4053], ["O", 0.407, 0.6966, 0.6724], ["Al", 0.7851, 0.8601, 0.8596], ["O", 0.5306, 0.4024, 0.3163], ["O", 0.4359, 0.2369, 0.6645], ["Al", 0.3181, 0.2555, 0.6259], ["O", 0.1569, 0.3457, 0.7618], ["O", 0.0192, 0.2358, 0.5725], ["O", 0.946, 0.6611, 0.3829], ["Al", 0.5579, 0.7041, 0.701], ["Al", 0.3652, 0.6731, 0.6044], ["O", 0.9946, 0.488, 0.7789], ["O", 0.593, 0.875, 0.7291], ["Al", 0.8949, 0.8878, 0.6671], ["O", 0.7357, 0.6214, 0.5748], ["Al", 0.3192, 0.8815, 0.5746], ["O", 0.7757, 0.4705, 0.2094], ["O", 0.1829, 0.5137, 0.6153], ["O", 0.5731, 0.1842, 0.5833], ["O", 0.7573, 0.2259, 0.8622], ["O", 0.2059, 0.873, 0.3337], ["Zn", 0.3118, 0.5454, 0.7707], ["Al", 0.7952, 0.2125, 0.681], ["Al", 0.0922, 0.951, 0.5974], ["Al", 0.7691, 0.6157, 0.8486], ["O", 0.5593, 0.5275, 0.4859], ["O", 0.7926, 0.4192, 0.3186], ["O", 0.7112, 0.731, 0.6713], ["Al", 0.3269, 0.5666, 0.3221], ["O", 0.6766, 0.4749, 0.8056], ["O", 0.733, 0.9026, 0.3221], ["Zn", 0.6822, 0.3064, 0.8127], ["O", 0.9751, 0.5598, 0.5784], ["Zn", 0.0715, 0.2737, 0.5024], ["Al", 0.1537, 0.2393, 0.8152], ["Al", 0.612, 0.5796, 0.3268], ["O", 0.1098, 0.2849, 0.4316], ["O", 0.268, 0.6865, 0.3136], ["Al", 0.6033, 0.293, 0.6388], ["O", 0.0695, 0.0692, 0.787], ["O", 0.591, 0.0627, 0.4533], ["O", 0.257, 0.1825, 0.3733], ["O", 0.386, 0.5835, 0.8472], ["O", 0.9295, 0.9645, 0.6057], ["Al", 0.4412, 0.1283, 0.7167], ["O", 0.4841, 0.5635, 0.7438], ["H", 0.3561, 0.8903, 0.2128], ["H", 0.7429, 0.3738, 0.2016], ["H", 0.3501, 0.3739, 0.2923], ["H", 0.7062, 0.8541, 0.2899], ["H", 0.4903, 0.6238, 0.8559], ["H", 0.358, 0.6441, 0.8638], ["H", 0.9115, 0.5852, 0.9103], ["H", 0.7988, 0.3031, 0.8867]]}, "definitions": "The barrier for holes is the channel's valence edge less the insulator's, and that for electrons is the insulator's conduction edge less the channel's. By our own rule, the glass's valence edge passes over one filled level for every 20 anions, which in oxides usually puts it 0.2 to 0.7 eV under the highest, and with nitrogen can put it further. Its conduction edge passes over up to as many empty levels that are spread over fewer than ten atoms.", "run_times": ["r²SCAN and HSE06 on the channel in our DFT code, 2 runs (3 to 12 atoms): 22 to 28 s each on 16 vCPUs (AMD EPYC, Intel Xeon).", "melt, quench and vibrations of the glass with PET-MAD, 6 runs (125 atoms): 2,875 to 2,987 s each on 4 vCPUs (AMD EPYC).", "r²SCAN relaxation of the glass in our DFT code, 6 runs (125 atoms): 141 to 419 s each on 16 vCPUs (AMD EPYC, Intel Xeon).", "levels of the glass in our DFT code, once with HSE06 and twice with dielectric-dependent PBE0, 6 runs (125 atoms): 167 to 326 s each on 16 vCPUs (AMD EPYC, Intel Xeon).", "melt and quench of the film with PET-MAD, 16 runs (149 atoms): 845 to 3,243 s each on 4 vCPUs (AMD EPYC, Intel Xeon).", "relaxation of the sheet on the film with PET-MAD and D3, 16 runs (185 atoms): 452 to 925 s each on 4 vCPUs (AMD EPYC).", "r²SCAN+rVV10 relaxation of the stack in our DFT code, 16 runs (185 atoms): 41 to 260 s each on 16 vCPUs (AMD EPYC, Intel Xeon)."]}